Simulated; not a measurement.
{"formula": "Zr2MnRu", "space_group": "Fm-3m", "property": "magnetic ordering temperature, exchange couplings and magnons", "method": {"name": "r²SCAN linear response, with a classical Monte Carlo", "program": "The DFT code and UppASD 6.0.2"}, "notes": ["The spins are turned slightly, with all the electrons free to relax, and the energy is mapped on E = −Σ J e·e over pairs of unit vectors, so a positive J favours parallel spins.", "The Curie–Weiss temperature is much rougher than an ordering temperature, and can have the wrong sign where couplings compete.", "A coupling's neighbours are the number of such pairs that an atom of its first site has, on average.", "The remaining notes are on the crystal's structure and ground state.", "r²SCAN can give a metal moments that are too large, or that the real one lacks, and can choose the wrong order."], "caution": "Some of these results are doubtful; see the notes after them.", "values": {"curie_temperature_K": 912, "mean_field_temperature_K": 1030, "curie_weiss_temperature_K": 1030, "model_keeps_the_order": true, "magnon_bandwidth_meV": 376, "spin_wave_stiffness_meV_Å2": 1570, "exchange_stiffness_pJ_per_m": 20, "mean_spins_with_what_they_induce_μB": {"Mn": 2.28}, "chief_couplings": [{"pair": "Mn–Mn", "distance_Å": 4.65, "neighbours": 12, "J_meV": 7.2}, {"pair": "Mn–Mn", "distance_Å": 6.58, "neighbours": 6, "J_meV": 25.8}, {"pair": "Mn–Mn", "distance_Å": 8.06, "neighbours": 24, "J_meV": 0.9}, {"pair": "Mn–Mn", "distance_Å": 9.31, "neighbours": 12, "J_meV": -0.6}, {"pair": "Mn–Mn", "distance_Å": 12.31, "neighbours": 48, "J_meV": 0.13}]}, "structure": {"cell": {"a": 6.581}, "sites": [["Zr", "8c", 0.25, 0.25, 0.25], ["Mn", "4a", 0, 0, 0], ["Ru", "4b", 0.5, 0.5, 0.5]], "relaxed_in": "r²SCAN", "starting_structure": "a calculated one from the Alexandria database"}, "ground_state": {"method": "r²SCAN", "program": "dft", "energy_above_hull_meV_per_atom": 127, "magnetic_order": "ferromagnetic"}, "notes_on_the_results": {"notes": ["In this calculation it is a metal. The moments on Zr (0.55 μB) and Ru (0.20 μB) count as induced, and not as spins. Induced moments are by Hirshfeld's partitioning.", "All of one atom's couplings add up to: Mn +266 meV. The model fades them out between 12 and 24 Å, and each sum is of the faded ones, though the chief couplings are given whole.", "In the model this order is stable against every small turn, so no spiral, canting or other order lies lower.", "The magnons are from linear spin-wave theory without anisotropy. The higher magnons would be broadened by the electrons' spin flips.", "The response is on a k-mesh of 1,331 points, with a smearing of 0.1 eV.", "A metal's distant couplings converge slowly. In our test on 142 metals of up to 16 atoms, by the force theorem, a k-mesh 1.5 times as fine, with the couplings faded out by 36 Å, changed the mean-field temperature by a median 1%. It changed those stiffnesses and magnon speeds that we would give as values by a median 3%, and one in ten by over 14%, and it reversed the order's stability against small turns in 9 of the metals."]}, "run_times": {"this_property": ["r²SCAN single point (4 atoms, 6×6×6 k-mesh, spin-polarised, light settings): 3 s on 4 vCPUs (AMD EPYC).", "r²SCAN single point with exchange couplings (4 atoms, 11×11×11 k-mesh, spin-polarised): 2.4 min on 4 vCPUs (Intel Xeon).", "UppASD, classical Heisenberg Monte Carlo temperature scan with the model's ground state and spin waves (1 spin and 395 couplings per cell, supercells of some thousands of spins): 6.3 min on 2 vCPUs (AMD EPYC).", "Together these used 23 vCPU-minutes."]}}